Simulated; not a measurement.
{"formula": "TlHg3Se2", "space_group": "C2/m", "property": "orbital make-up of the electronic states", "method": {"name": "r²SCAN+rVV10, with Löwdin's projections of the states", "program": "our DFT code", "known_error": "In our tests on 61 crystals, our DFT code and VASP agreed within 0.05 eV on a centre and 1 point on a share nine times in ten, but another choice of orbitals often changes a share by 10 to 60% of itself, and typically moves a centre by 0.1 eV, or by 0.3 for an early metal's d and 0.7 for a metal's p."}, "notes": ["Our DFT code projects the states on free atoms' orbitals, made orthogonal by Löwdin's method, and our own script averages over energy, so counts and shares are approximate.", "A shell's centre is the mean energy of the middle 80% of its filled states, over all its element's atoms, and its marks are the means around their 10% and 90% points. Its count includes its share of the bonds, so a formally empty shell has one too.", "Energies are from the Fermi level, and states are counted down to −17 eV. A shell may have gaps between its marks, so its centre is a mean and needn't be a level. Weight in a distant band can pull a mark far out, and the centre too.", "Densities of states are of both spins, and are converged to about 5%, except beside narrow peaks and in dips. Those at the Fermi level are averaged over about 0.1 eV, so beside a steep edge they take in its tail.", "These states are calculated without spin–orbit coupling, which would split Hg 5d, Se 4p and Tl 6p."], "caution": "Some of these results are doubtful; see the notes after them.", "structure": {"cell": {"a": 15.789, "b": 4.167, "c": 10.057, "beta": 93.58}, "sites": [["Tl", "4i", 0.1174, 0, 0.0247], ["Hg", "4i", -0.0041, 0, 0.6309], ["Hg", "4i", 0.3263, 0, 0.5673], ["Hg", "4i", 0.3329, 0, 0.2978], ["Se", "4i", 0.261, 0, 0.8105], ["Se", "4i", 0.4867, 0, 0.1941]], "relaxed_in": "r²SCAN+rVV10", "starting_structure": "a calculated one from the Alexandria database"}, "values": {"filled_shells": {"Tl 6s": {"electrons_per_atom": 1.9, "centre_eV": -5.2, "lower_mark_eV": -7.2, "upper_mark_eV": -1.6}, "Tl 6p": {"electrons_per_atom": 1.0, "centre_eV": null, "lower_mark_eV": null, "upper_mark_eV": -1.7}, "Hg 5d": {"electrons_per_atom": 10.0, "centre_eV": -7.25, "lower_mark_eV": -8.1, "upper_mark_eV": -6.4}, "Se 4p": {"electrons_per_atom": 4.8, "centre_eV": -2.93, "lower_mark_eV": -6.6, "upper_mark_eV": -1.2}}, "states_at_the_fermi_level_per_eV_per_atom": 0.003, "mean_states_per_eV_per_atom_in_ranges_from_the_fermi_level": {"−1.5 to 0 eV": 0.3, "−0.3 to 0 eV": 0.008, "0 to 0.3 eV": 0.041, "0 to 1.5 eV": 0.28}, "shares_at_the_fermi_level_percent": {"Se 4p": 25, "Tl 6p": 18, "Tl 6s": 5, "Hg 5d": 2, "the rest": 50}, "states_at_the_fermi_level_per_eV_per_atom_of_its_element": {"Tl 6s": 0.001, "Tl 6p": 0.004, "Hg 5d": 0.0, "Se 4p": 0.003}}, "ground_state": {"method": "r²SCAN+rVV10", "program": "our DFT code", "energy_above_hull_meV_per_atom": 46, "magnetic_order": "none"}, "notes_on_the_results": {"notes": ["Part of Tl 6p lies far down, among the s bands, which pull its lower mark down to −13.7 eV, and can pull its centre too, which comes out at −5.41 eV, so neither is given as a value.", "Within 1.5 eV of the Fermi level the density of states, per eV and atom and averaged over about 0.1 eV, is highest (0.79) at the lower end of that range. Within 1.5 eV of the Fermi level it is lowest (0.002) at −0.05 eV.", "The rest of the states lies in shells that aren't named, such as most elements' outer s, or in no orbital, as between the atoms. At the Fermi level it is so large that the named shells are a poor description. Most metals' empty p shells aren't projected on, so their neighbours' counts and shares take in part of that weight.", "The remaining notes are on the crystal's structure and ground state.", "The ground state's bands, in r²SCAN+rVV10, touch or overlap only slightly, and that functional can close a real gap."]}, "run_times": {"this_property": ["Our DFT code, r²SCAN+rVV10 single point with density of states (12 atoms, 147 k-points, 1,792-point k-mesh for the density of states): 2.0 min on 16 vCPUs (Intel Xeon)."]}}